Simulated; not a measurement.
{"formula": "Ba3Sn2", "space_group": "P4_32_12", "property": "electronic permittivity and Born charges", "method": {"name": "HSE06 perturbation theory, with the ions held, on the structure from r²SCAN", "program": "dft", "known_error": "In our tests of HSE06 on 19 crystals without moments, the electronic permittivity was typically 2% from the measured one, and at worst 35% too low."}, "notes": ["Those differ slightly, which adds to the error of any difference between the runs, and can by itself fail a check.", "The structure's stability wasn't tested in HSE06.", "The values leave out spin–orbit coupling."], "caution": "Some of these results are doubtful; see the notes after them.", "values": {"electronic_permittivity": null, "refractive_index": null, "principal_refractive_indices": null, "birefringence": null, "reflectance_below_the_gap": null, "electronic_polarisability_Å3_per_formula_unit": null, "electronic_permittivity_tensor": null, "born_charges_e": null}, "structure": {"cell": {"a": 6.68, "c": 18.021}, "sites": [["Ba", "4a", 0.1765, 0.1765, 0], ["Ba", "8b", 0.0834, 0.3411, 0.386], ["Sn", "8b", 0.0851, 0.1723, 0.7974]], "relaxed_in": "r²SCAN", "starting_structure": "a calculated one from the Materials Project"}, "ground_state": {"method": "r²SCAN", "program": "dft", "energy_above_hull_meV_per_atom": 0, "magnetic_order": "none"}, "notes_on_the_results": {"notes": ["The numbers that follow are only as calculated, and are too unsure to count as results. The response to a field didn't converge with the k-points of our usual mesh, and no finer one was run.", "Electronic permittivity ε∞, with the ions held: 16.08 in the plane of a and b and 16.05 along c, with a mean of 16.07. Well below the gap and above the vibrations, the mean gives a refractive index of 4.009, and the birefringence is 0.004, with the lower index for a field along c.", "Born charges in e, as means over directions: Ba1 +2.18 (principal values +1.45, +2.40 and +2.69), Ba2 +1.86 (principal values +1.24, +2.08 and +2.25), Sn −2.95 (principal values −3.47, −2.94 and −2.44).", "Where the gap without exact exchange is narrow or closed, as it is here, HSE06's electronic permittivity can be far off.", "The remaining notes are on the crystal's structure and ground state.", "At its size, the gap in r²SCAN is typically 20 to 40% too narrow, by our tests, and can be under half the real one."]}, "run_times": {"this_property": ["HSE06 single point (20 atoms, 16 k-points): 66 s on 16 vCPUs (AMD EPYC).", "HSE06 DFPT permittivity and Born charges with their ground state (20 atoms, 16 k-points): 5.0 h on 32 vCPUs (AMD EPYC).", "r²SCAN DFPT permittivity and Born charges with their ground state (20 atoms, 16 k-points): 3.1 min on 16 vCPUs (AMD EPYC).", "r²SCAN DFPT permittivity and Born charges with their ground state (20 atoms, 50 k-points, further k-points of its own for the field's response): 5.7 min on 16 vCPUs (AMD EPYC).", "Together these used 162 vCPU-hours."]}}